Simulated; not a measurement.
{"formula": "La4RhIr2", "space_group": "C2/m", "property": "electric field gradients and quadrupole couplings", "method": {"name": "r²SCAN", "program": "dft", "known_error": "These runs use's own PAW data, which differ from the ground state's."}, "notes": ["The gradients are for atoms at rest. Vzz is the tensor's principal value of largest size. A coupling is the size of eQVzz/h, for the isotope's tabulated quadrupole moment Q (Stone, IAEA, INDC(NDS)-0833, 2021). A site's number counts its element's sites in the structure's order.", "Spin–orbit coupling is left out, which can move the gradients at and beside Ir. In our tests it moved some heavy elements' by next to nothing, and Bi's in Bi₂Se₃ by over half."], "caution": "Some of these results are doubtful; see the notes after them.", "structure": {"cell": {"a": 14.473, "b": 4.359, "c": 7.399, "beta": 120.85}, "sites": [["La", "4i", 0.1368, 0, 0.799], ["La", "4i", 0.3753, 0, 0.7059], ["Rh", "2a", 0, 0, 0], ["Ir", "4i", 0.2408, 0, 0.2404]], "relaxed_in": "r²SCAN", "starting_structure": "a calculated one from the Alexandria database"}, "values": {"sites": {"La1": {"Vzz_1e21_V_per_m2": 9.36, "asymmetry": 0.05, "isotope": "139La", "quadrupole_coupling_size_MHz": 46.6, "highest_NQR_line_MHz": 9.98}, "La2": {"Vzz_1e21_V_per_m2": 8.5, "asymmetry": 0.05, "isotope": "139La", "quadrupole_coupling_size_MHz": 42.4, "highest_NQR_line_MHz": 9.08}, "Rh": {"Vzz_1e21_V_per_m2": -11.4, "asymmetry": 0.36}, "Ir": {"Vzz_1e21_V_per_m2": -23.6, "asymmetry": 0.07, "Vzz_axis": "towards a neighbouring Rh", "isotope": "191Ir", "quadrupole_coupling_size_MHz": 465, "highest_NQR_line_MHz": 233}}}, "ground_state": {"method": "r²SCAN", "program": "dft", "energy_above_hull_meV_per_atom": 11, "magnetic_order": "none"}, "notes_on_the_results": {"notes": ["By Löwdin's projections in the DFT code, Ir's d orbitals hold 8.13 electrons, and dxy + dx²−y² − (dxz + dyz)/2 − dz² is +0.03, with z along the axis of Vzz. These counts move charge from anions to cations, so they compare only between sites with like neighbours, and to about 0.03 electron. A positive imbalance makes Vzz more positive, but uneven p orbitals, which aren't counted, often outweigh it.", "The gradient at Ir is less sure than the known error says.", "At La1, La2 and Rh, a coarser mesh of k-points may change the gradient by up to a quarter, or by 0.04 × 10²¹ V/m² where it is small."]}, "run_times": {"this_property": ["r²SCAN single point with electric field gradients (7 atoms, 2,304 k-points): 98 s on 16 vCPUs (Intel Xeon).", "r²SCAN single point with electric field gradients on a coarser k-mesh as a check (7 atoms, 960 k-points): 3.2 min on 4 vCPUs (Intel Xeon).", "r²SCAN single point (7 atoms, 480 k-points): 15 s on 16 vCPUs (AMD EPYC).", "Together these used 43 vCPU-minutes."]}}